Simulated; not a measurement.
{"material": "A free film of polar orthorhombic (Pca2₁) ZrO2 with (100) faces, 5 layers of cations thick, at its crystal's own lattice, bare", "series": ["A free film of polar orthorhombic (Pca2₁) ZrO2 with (100) faces, at its crystal's own lattice, bare. What changes is the thickness.", "A free film of a compound in the phase polar orthorhombic (Pca2₁) with (100) faces, 5 layers of cations thick, at its crystal's own lattice, bare. What changes is the compound.", "A free film of ZrO2 with faces that come from the fluorite cube's {100}, 5 layers of cations thick, at its crystal's own lattice, bare. What changes is the phase and its face."], "method": "Plane-wave PAW DFT in VASP 6.6.1, with static nuclei and a 600 eV cutoff, on a neutral periodic film of Zr10O20 with 14 Å of vacuum and a dipole correction. It was cut from the crystal's r²SCAN+rVV10 structure (indexed on a cell of 5.273, 5.062 and 5.085 Å at 90.0°, 90.0° and 90.0°), with a face of 5.062 × 5.085 Å at 90.0°. Energies are on a 2×2 k-mesh that is shifted off Γ. Levels are on a 2×2 one with Γ, which can miss a band's edge, and so are HSE06's energies, as differences from r²SCAN+rVV10's. One-shot HSE06 is HSE06's energy and levels on r²SCAN+rVV10's orbitals, without self-consistency. There is no vibrational energy, substrate or electrode. The learned potential PET-MAD, with an electrostatic term of ours, relaxed 157 arrangements of a face on 1 cut between the layers of cations, with the inside held, and then 16 whole films. It also relaxed 12 starts made from the forms that like films take at another thickness or strain, in a smaller cell or in a like compound. With steps from PET-MAD, r²SCAN+rVV10 relaxed 3 structures, and this is the lowest that keeps the phase. The others ended -0.08 and +1.21 eV from it. One that only DFT keeps may have little or no barrier against leaving its phase. No larger cell was searched, and no other phase unless this film or a like one fell into it. Every atom was free, with no symmetry. The other functionals' values are single points on that structure and on its crystal's. By our own marks, a film keeps its phase if at most a twentieth of its middle layers' bonds break, as few are new, and as vectors they lie within 0.35 Å of the crystal's on average. A bond that moves by over 1.2 Å counts as broken.", "known_errors": ["r²SCAN+rVV10's bare surface energies, as means over Wulff shapes, against 17 measured on oxides, nearly all by calorimetry on powders: 28% off on average (our mark is 25%), and 7 are too large in size; the changes between them are 79% off (mark 50%), and 37 of 49 go the right way. This missed our marks. The measurements disagree too: monoclinic ZrO2 has 3.45 J/m² by its heat of solution (Radha et al., 2009), and 1.93 by that of adsorbing water (Drazin and Castro, 2015).", "r²SCAN+rVV10's shifts of the outer atoms, against 18 from diffraction on TiO2, Al2O3, MgO and ZnO: 64% off on average (our mark is 40%), and 12 are too large in size; 16 of 18 have the right sign. This missed our marks.", "The crystals' ionisation energies in HSE06, one-shot or self-consistent, against 9 from photoemission on oxides and GaN: 7% off on average (our mark is 10%), and 3 are too large in size; the changes between them are 71% off (mark 50%), and 24 of 27 go the right way. This missed our marks.", "A search with twice the effort, from another seed, found a lower form, by over 0.02 J/m², in 0 of 40 bare films that keep their phase. The largest gain was 0.00 J/m², or 0% of their mean surface energy.", "The records give the forms so found, but a film with no such start may have missed as much.", "In PBEsol, Quantum ESPRESSO's energies for each area differ from VASP's by 1.1% on average, in 82 of our bare films.", "On average over the 319 of our bare ZrO2 films that had both, one-shot HSE06 differs from self-consistent HSE06 by 0.2% in the energy for each area, +0.05 eV (+0.6%) in the ionisation energy and +0.12 eV (+2.4%) in the gap."], "doubts": ["Some of these results are doubtful; see the notes after them."], "thickness_at_the_crystal's_density_nm": 1.32, "energies": {"about": "The film's energy over that of its crystal, for the area of its two faces, so it's their mean.", "surface_energy_J_per_m2": {"r²SCAN+rVV10": 1.749, "r²SCAN": 1.49, "PBEsol": 1.443, "LDA": 1.724, "one-shot HSE06": 1.36, "HSE06": 1.362, "spread_as_percent_of_the_main_value": 22}, "the_compound's_usual_phase": "monoclinic (P2₁/c)", "the_film's_energy_over_that_phase's_crystal_meV_per_cation": {"r²SCAN+rVV10": 596.7, "r²SCAN": 528.7, "PBEsol": 516.0, "LDA": 594.0, "one-shot HSE06": 499.4, "HSE06": 500.2}, "its_own_crystal's_part_of_that_meV_per_cation": {"r²SCAN+rVV10": 34.8, "r²SCAN": 50.0, "PBEsol": 52.3, "LDA": 40.1, "one-shot HSE06": 62.4, "HSE06": 62.7}}, "r²SCAN+rVV10_stress": {"about": "The film's stress beyond its crystal's, as the mean of its two faces. It's positive where a face would shrink, and x is along the cell's first axis.", "surface_stress_N_per_m": {"xx": 0.74, "yy": 0.88, "xy": 0.03}}, "levels_eV": {"the_top's_vacuum_over_the_bottom's": {"r²SCAN+rVV10": 0.01, "r²SCAN": 0.01, "PBEsol": 0.01, "LDA": 0.01, "HSE06": 0.01}, "about_the_edges": "Against the vacuum beside each face. The film's own edges are its last filled and first empty levels, wherever in the film they lie. The crystal's edges are those of the bulk, placed by the mean potential at the middle layers' cations, so they leave out surface states and confinement.", "the_film's_own_edges": {"r²SCAN+rVV10": {"top": {"ionisation_energy": 7.58, "electron_affinity": 3.58}, "bottom": {"ionisation_energy": 7.57, "electron_affinity": 3.57}, "gap": 4.0}, "one-shot HSE06": {"top": {"ionisation_energy": 8.35, "electron_affinity": 3.14}, "bottom": {"ionisation_energy": 8.34, "electron_affinity": 3.13}, "gap": 5.21}, "HSE06": {"top": {"ionisation_energy": 8.31, "electron_affinity": 3.21}, "bottom": {"ionisation_energy": 8.3, "electron_affinity": 3.2}, "gap": 5.1}}, "the_crystal's_edges": {"r²SCAN+rVV10": {"top": {"ionisation_energy": 7.77, "electron_affinity": 3.39}, "bottom": {"ionisation_energy": 7.76, "electron_affinity": 3.38}, "gap": 4.38}, "one-shot HSE06": {"top": {"ionisation_energy": 8.52, "electron_affinity": 2.91}, "bottom": {"ionisation_energy": 8.51, "electron_affinity": 2.9}, "gap": 5.61}, "HSE06": {"top": {"ionisation_energy": 8.53, "electron_affinity": 3.02}, "bottom": {"ionisation_energy": 8.52, "electron_affinity": 3.01}, "gap": 5.51}}}, "r²SCAN+rVV10_structure": {"about": "Coordinations are Hoppe's effective ones, with their weighted bond lengths. An anion's charge is Bader's, with its hydrogens'. A face's anions are those down to 1.2 Å under its outer layer of cations.", "space_group_within_0.05_A": "P2_1", "its_cut_leaves_two_like_faces": true, "the_crystal": {"coordination": 6.8, "bond_A": 2.148, "bader_charge_e": 2.68, "anions": ["4 O on 3 cations at 2.12 Å, -1.33 e", "4 O on 4 cations at 2.19 Å, -1.35 e"]}, "layers_of_cations_from_the_top": {"coordination": [4.7, 5.9, 6.2, 5.9, 4.7], "bond_A": [2.053, 2.112, 2.123, 2.112, 2.053], "bader_charge_e": [2.6, 2.67, 2.68, 2.67, 2.6]}, "spacings_between_them_A": [2.67, 2.664, 2.664, 2.67], "their_changes_from_the_crystal's_percent": [1.3, 1.1, 1.0, 1.3], "each_face's_anions_and_any_foreign_ones_inside": {"top": ["2 O on 2 cations at 2.02 Å, -1.27 e", "1 O on 3 cations at 2.11 Å, -1.32 e", "1 O on 4 cations at 2.24 Å, -1.35 e"], "bottom": ["2 O on 2 cations at 2.02 Å, -1.27 e", "1 O on 3 cations at 2.11 Å, -1.32 e", "1 O on 4 cations at 2.24 Å, -1.35 e"]}, "cell_A": [[5.062, 0.0, 0.0], [0.0, 5.085, 0.0], [0.0, 0.0, 26.6]], "fractional_positions": {"O": "0.5070 0.0059 0.7378; 0.0001 0.5286 0.7333; 0.0320 0.0587 0.6694; 0.5159 0.5087 0.6630; 0.5159 0.0102 0.6394; 0.0356 0.5688 0.6316; 0.9535 0.0818 0.5693; 0.4768 0.5107 0.5594; 0.4753 0.0112 0.5410; 0.9537 0.5840 0.5308; 0.0457 0.0838 0.4692; 0.5241 0.5111 0.4590; 0.5224 0.0105 0.4406; 0.0458 0.5814 0.4308; 0.9636 0.0679 0.3684; 0.4838 0.5090 0.3606; 0.4834 0.0075 0.3370; 0.9679 0.5573 0.3307; 0.9994 0.0269 0.2668; 0.4927 0.5043 0.2622", "Zr": "0.7458 0.2583 0.7030; 0.2567 0.7662 0.6981; 0.2588 0.2593 0.6044; 0.7414 0.7610 0.5959; 0.7388 0.2593 0.5047; 0.2606 0.7592 0.4953; 0.2575 0.2606 0.4040; 0.7403 0.7586 0.3956; 0.7430 0.2648 0.3019; 0.2540 0.7567 0.2970"}}, "notes_on_the_results": {"doubts": ["No barrier towards the lower film was calculated, so this one may only rest on a shoulder on the way there."]}, "run_times": ["a crystal's r²SCAN+rVV10 relaxation in VASP, with steps from PET-MAD, 10 runs (12 to 24 atoms): 274 to 1,537 s each on 16 vCPUs (AMD EPYC, Intel Xeon).", "a search of the faces with the learned potential PET-MAD, 2 runs (30 atoms): 140 to 176 s each on 16 vCPUs (AMD EPYC).", "a film's r²SCAN+rVV10 relaxation in VASP, with steps from PET-MAD, 3 runs (30 atoms): 328 to 790 s each on 16 vCPUs (AMD EPYC).", "relaxations with the learned potential PET-MAD (30 atoms): 63 s on 8 vCPUs (AMD EPYC).", "a film's single points in VASP, in r²SCAN+rVV10, r²SCAN, PBEsol and the LDA, with Bader's charges by critic2 (30 atoms): 404 s on 16 vCPUs (AMD EPYC).", "a film's one-shot HSE06 single point in VASP, after one in r²SCAN+rVV10 (30 atoms): 254 s on 16 vCPUs (AMD EPYC).", "a film's HSE06 single point in VASP, after one in r²SCAN+rVV10 (30 atoms): 1,558 s on 16 vCPUs (AMD EPYC).", "a crystal's single points in VASP, in r²SCAN+rVV10, r²SCAN, PBEsol and the LDA, with Bader's charges by critic2 (12 atoms): 202 s on 8 vCPUs (AMD EPYC).", "a crystal's one-shot HSE06 single point in VASP, after one in r²SCAN+rVV10, 3 runs (12 atoms): 118 to 197 s each on 8 vCPUs (AMD EPYC).", "a crystal's HSE06 single point in VASP, after one in r²SCAN+rVV10 (12 atoms): 620 s on 16 vCPUs (AMD EPYC).", "a crystal's single points in VASP, in r²SCAN+rVV10, r²SCAN, PBEsol and the LDA, with Bader's charges by critic2, 2 runs (12 atoms): 179 to 240 s each on 16 vCPUs (AMD EPYC).", "a crystal's HSE06 single point in VASP, after one in r²SCAN+rVV10, 2 runs (12 atoms): 1,148 to 1,197 s each on 32 vCPUs (AMD EPYC).", "a crystal's r²SCAN+rVV10 relaxation in VASP, with steps from PET-MAD, 2 runs (12 atoms): 330 to 446 s each on 8 vCPUs (Intel Xeon)."]}